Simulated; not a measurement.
{"material": "amorphous SiO₂/largely crystalline HfO₂ with an oxide layer of 75% Al and 25% Zr", "family": "dipole layers between amorphous silica and largely crystalline hafnia", "design": {"dopant": "Al", "codopant": "Zr", "share": 25}, "added_cations_1e14_per_cm2": {"Al": 5.44, "Zr": 1.81}, "method": "Learned potentials made this structure. NEP89 quenched the two films, and PET-MAD relaxed them, and then, with every mass set to 25 u, melted the middle of the stack at 5000 K, held it at 3200 K for 4.5 ps, cooled it to 1400 K in 9 ps and then to 100 K, and relaxed it. r²SCAN at 500 eV (PAW, Γ point, dipole correction) then relaxed it for up to 12 steps, towards 0.12 eV/Å. Atoms tagged 0 stayed where the potentials put them, and those tagged 2 moved as one body. The undoped stacks' and crystalline oxides' values were calculated beforehand in the DFT code, with the same PAW files. A threshold shift is the vacuum step of a blank, which is the same stack with a layer of HfO₂, less this stack's.", "check_against_measurements": "This method missed its check: for six elements, differences between mean shifts were 0.32 V off, where 0.25 was allowed and predicting no change gives 0.44. That supports a large change's direction, and not its size. The other quantities are unchecked. Measured with Al alone, in other stacks: +40 mV for each 10¹⁴/cm² (Suarez-Segovia et al., IEEE Electron Device Letters), and +0.12 V for 0.56 nm of its oxide (Zheng et al., IEEE Transactions on Electron Devices, 2022). No measured shift was compared for Zr.", "limits": "There is no silicon channel, gate metal or fixed charge, and the layer was put at the interface by hand. The potentials have no explicit long-range electrostatics. PET-MAD's energies favour large dipoles more than r²SCAN's do, so it probably exaggerates differences between layers. The slab's free faces can set its gap. The melt's height is fixed by an assumed volume for each oxide, which the added thickness mostly repeats.", "note": "This is one small glass. Its step scatters from glass to glass by 0.6 to 1.2 V, depending on the layer, so only the mean of many is a prediction. A state's shares are as the DFT code divides it among the atoms, and another division would give other shares.", "zero_of_the_shifts": "The blank only adds HfO₂ to HfO₂, which should shift nothing, yet its vacuum step lies 0.26 ± 0.05 V from that of the stack with no layer, for an unknown cause. So the zero of these shifts is unsure by about that much, and those from the blank were mostly more negative than the measured ones.", "threshold_shift_of_all_cells_V": {"mean": 0.137, "standard_error": 0.077, "cells": 126, "mean_from_the_stack_with_no_layer": 0.397}, "r2SCAN": {"vacuum_step_hafnia_less_silica_eV": -1.686, "slab_gap_eV": 4.123, "highest_filled_state_shares": {"O": 0.95, "Si": 0.0, "Hf": 0.04, "Al": 0.02, "Zr": 0.0}, "lowest_empty_state_shares": {"O": 0.4, "Si": 0.0, "Hf": 0.6, "Al": 0.0, "Zr": 0.0}, "threshold_shift_V": 0.735, "largest_force_left_eV_per_angstrom": 0.969, "dopants": {"Al": {"effective_coordination_number": 4.31, "oxygen_bond_angstrom": 1.815, "share_of_its_oxygens_on_Si": 0.23, "share_of_its_oxygens_on_Hf": 0.68}, "Zr": {"effective_coordination_number": 4.3, "oxygen_bond_angstrom": 2.032, "share_of_its_oxygens_on_Si": 0.22, "share_of_its_oxygens_on_Hf": 0.56}}, "Si_O_Si_bridges": 44, "oxygens_on_one_Si": 8, "O_O_bonds": 0}, "structure_from_the_learned_potentials": {"cell_angstrom": [10.5, 10.5, 28.0], "elements": "O O O O Si O O Si O O O Si O O Si O O Si O O O O O O O O O O Si O Si O Si O O Si O Si O O O O Si O Si O O Si O O Si Si Si O O Si O O O O O Si Si O Si Si O Si Si Si O O O O O O O O O O Hf Hf Hf Hf Hf O Hf O O Hf Hf O O O O O O O O Hf O O O Hf Hf O Hf O O Hf Hf O Hf O O Hf O O O O O O Hf O O Hf Hf Hf O O Hf Hf Hf O Hf O O O O O O O O O O O Al Zr Zr Al O O Al O Al O Al O O O Al O O O O", "tags": "010000101011000010001100101101100111011101101010101010001111111000110110212121212221211122121222221122121221111222212111122112112111222211111221111111111111111111111", "positions_angstrom": [[1.927, 1.31, 7.463], [6.328, 4.79, 15.243], [3.949, 4.829, 5.692], [0.362, 1.265, 5.342], [1.901, 1.433, 5.83], [4.692, 8.739, 5.207], [6.213, 7.756, 14.886], [2.369, 4.428, 5.822], [10.358, 1.669, 12.039], [0.579, 6.617, 7.265], [10.264, 6.557, 11.782], [4.992, 5.147, 11.468], [9.398, 4.539, 7.043], [5.057, 4.369, 7.892], [8.849, 8.543, 5.887], [2.846, 0.21, 5.315], [0.308, 9.553, 11.754], [0.757, 1.27, 8.579], [10.086, 7.746, 5.166], [2.122, 8.178, 5.686], [8.113, 9.154, 9.979], [8.247, 5.36, 13.454], [7.41, 8.107, 5.254], [7.438, 3.297, 8.268], [5.636, 2.52, 9.828], [5.612, 6.641, 6.501], [4.865, 8.266, 9.697], [2.42, 8.436, 10.607], [5.364, 5.053, 6.461], [9.722, 4.109, 11.203], [3.264, 2.527, 12.023], [6.166, 9.104, 7.326], [8.04, 3.655, 6.791], [1.811, 3.212, 11.729], [0.387, 5.247, 9.365], [8.996, 8.039, 9.105], [9.86, 1.13, 7.775], [10.076, 0.196, 12.62], [3.742, 1.312, 11.027], [0.533, 2.528, 9.556], [2.357, 2.89, 5.268], [8.698, 6.508, 9.672], [6.846, 4.694, 13.661], [6.804, 4.389, 5.98], [0.333, 2.905, 11.122], [1.598, 4.3, 7.277], [4.318, 8.473, 12.46], [5.981, 8.136, 6.018], [6.99, 8.542, 12.341], [1.528, 5.65, 5.067], [5.171, 1.078, 10.288], [9.491, 1.085, 6.187], [6.087, 3.821, 9.052], [8.904, 10.156, 5.736], [3.611, 9.394, 7.513], [0.962, 7.053, 5.748], [4.256, 3.769, 11.81], [0.048, 8.29, 9.455], [9.372, 7.593, 14.627], [1.205, 0.06, 9.534], [6.088, 4.937, 10.256], [7.477, 9.712, 11.39], [3.897, 7.907, 11.009], [8.875, 8.168, 7.461], [4.966, 9.235, 8.404], [0.256, 5.11, 7.781], [3.93, 6.284, 11.059], [9.841, 5.638, 10.538], [3.306, 9.262, 5.914], [1.028, 9.189, 10.354], [5.084, 0.237, 8.953], [8.444, 2.309, 5.967], [2.558, 6.563, 22.871], [0.927, 9.422, 18.023], [2.554, 1.314, 22.874], [2.605, 7.728, 18.98], [6.056, 9.003, 22.93], [9.805, 2.594, 18.819], [4.303, 1.354, 20.92], [9.884, 5.503, 19.097], [9.557, 5.192, 21.4], [4.306, 2.607, 22.504], [0.808, 7.856, 22.502], [0.799, 4.072, 18.448], [7.805, 7.856, 22.501], [2.663, 0.046, 19.301], [0.552, 7.479, 18.83], [9.444, 0.022, 19.369], [7.806, 1.356, 20.919], [0.807, 2.606, 22.502], [0.683, 0.87, 18.768], [2.557, 9.004, 22.933], [0.111, 0.88, 16.794], [0.808, 4.077, 21.113], [0.802, 1.355, 20.918], [2.557, 3.755, 22.931], [9.555, 6.56, 22.872], [7.804, 6.606, 20.917], [8.622, 9.328, 16.398], [0.178, 9.539, 15.891], [6.055, 6.563, 22.872], [9.557, 3.752, 22.925], [2.121, 2.466, 18.68], [2.559, 10.442, 21.405], [7.88, 9.628, 18.326], [6.056, 1.314, 22.874], [6.056, 5.192, 21.401], [7.563, 4.035, 17.804], [3.217, 5.459, 14.659], [7.836, 6.256, 18.556], [3.981, 1.634, 18.82], [7.806, 9.329, 21.114], [6.056, 10.443, 21.404], [9.557, 9.0, 22.925], [6.057, 3.754, 22.928], [7.589, 2.302, 18.964], [4.304, 6.604, 20.915], [1.702, 5.29, 17.083], [8.487, 6.296, 16.6], [6.73, 3.166, 13.144], [6.899, 7.893, 17.7], [4.306, 4.077, 21.114], [4.306, 7.854, 22.502], [4.724, 4.995, 17.118], [6.341, 0.162, 19.276], [7.807, 2.607, 22.502], [3.825, 1.112, 15.263], [1.79, 4.276, 15.438], [4.306, 9.327, 21.115], [2.783, 2.611, 15.972], [4.061, 6.217, 18.683], [3.01, 9.207, 17.551], [9.558, 10.442, 21.402], [0.81, 9.328, 21.115], [2.557, 5.192, 21.401], [7.806, 4.079, 21.113], [4.095, 7.525, 16.976], [0.045, 3.554, 16.566], [5.588, 2.724, 18.426], [5.624, 2.254, 15.663], [8.555, 2.074, 15.07], [9.557, 1.31, 22.874], [0.805, 6.603, 20.917], [9.11, 7.98, 18.968], [2.349, 9.854, 15.755], [5.706, 5.598, 12.881], [10.07, 6.381, 15.84], [4.777, 6.232, 15.459], [6.945, 1.55, 14.213], [9.401, 2.168, 16.594], [5.996, 5.709, 19.315], [4.205, 0.364, 17.286], [7.787, 7.816, 15.826], [10.458, 10.423, 14.148], [9.669, 6.3, 13.369], [0.506, 7.519, 16.75], [5.702, 8.828, 13.48], [0.281, 5.435, 14.533], [5.524, 10.455, 14.254], [2.553, 5.07, 19.356], [6.002, 3.714, 16.817], [8.441, 0.111, 12.419], [8.005, 1.197, 17.462], [6.282, 0.334, 11.219], [3.333, 1.874, 13.491]]}, "structure_after_r2SCAN": {"cell_angstrom": [10.5, 10.5, 28.0], "elements": "O O O O Si O O Si O O O Si O O Si O O Si O O O O O O O O O O Si O Si O Si O O Si O Si O O O O Si O Si O O Si O O Si Si Si O O Si O O O O O Si Si O Si Si O Si Si Si O O O O O O O O O O Hf Hf Hf Hf Hf O Hf O O Hf Hf O O O O O O O O Hf O O O Hf Hf O Hf O O Hf Hf O Hf O O Hf O O O O O O Hf O O Hf Hf Hf O O Hf Hf Hf O Hf O O O O O O O O O O O Al Zr Zr Al O O Al O Al O Al O O O Al O O O O", "tags": "010000101011000010001100101101100111011101101010101010001111111000110110212121212221211122121222221122121221111222212111122112112111222211111221111111111111111111111", "positions_angstrom": [[1.927, 1.31, 7.463], [6.595, 4.701, 15.012], [3.949, 4.829, 5.692], [0.362, 1.265, 5.342], [1.901, 1.433, 5.83], [4.692, 8.739, 5.207], [6.509, 7.638, 14.631], [2.369, 4.428, 5.822], [10.379, 1.678, 11.916], [0.579, 6.617, 7.265], [10.497, 6.563, 11.65], [5.033, 5.133, 11.437], [9.398, 4.539, 7.043], [5.057, 4.369, 7.892], [8.849, 8.543, 5.887], [2.846, 0.21, 5.315], [0.29, 9.522, 11.62], [0.757, 1.27, 8.579], [10.086, 7.746, 5.166], [2.122, 8.178, 5.686], [8.212, 9.277, 9.857], [8.422, 5.472, 13.245], [7.41, 8.107, 5.254], [7.438, 3.297, 8.268], [5.51, 2.52, 9.766], [5.612, 6.641, 6.501], [4.904, 8.182, 9.637], [2.485, 8.445, 10.576], [5.364, 5.053, 6.461], [9.706, 4.139, 11.137], [3.217, 2.623, 12.094], [6.166, 9.104, 7.326], [8.04, 3.655, 6.791], [1.812, 3.287, 11.628], [0.428, 5.244, 9.345], [9.061, 8.078, 9.072], [9.86, 1.13, 7.775], [10.149, 0.195, 12.496], [3.807, 1.334, 11.276], [0.528, 2.567, 9.487], [2.357, 2.89, 5.268], [8.739, 6.571, 9.682], [7.075, 4.695, 13.433], [6.804, 4.389, 5.98], [0.328, 2.956, 11.041], [1.598, 4.3, 7.277], [4.399, 8.355, 12.412], [5.981, 8.136, 6.018], [7.036, 8.522, 12.081], [1.528, 5.65, 5.067], [5.152, 1.111, 10.371], [9.491, 1.085, 6.187], [6.077, 3.801, 9.031], [8.904, 10.156, 5.736], [3.611, 9.394, 7.513], [0.962, 7.053, 5.748], [4.298, 3.778, 11.887], [0.131, 8.308, 9.336], [9.866, 7.476, 14.429], [1.274, 0.094, 9.536], [6.131, 4.896, 10.243], [7.544, 9.76, 11.263], [3.942, 7.845, 10.951], [8.875, 8.168, 7.461], [4.966, 9.235, 8.404], [0.256, 5.11, 7.781], [3.938, 6.22, 10.996], [9.889, 5.67, 10.49], [3.306, 9.262, 5.914], [1.093, 9.177, 10.274], [4.997, 0.177, 9.105], [8.444, 2.309, 5.967], [2.717, 6.416, 22.463], [1.117, 9.287, 17.732], [2.713, 1.167, 22.466], [2.849, 7.659, 18.699], [6.215, 8.856, 22.522], [9.912, 2.43, 18.447], [4.462, 1.206, 20.512], [10.01, 5.293, 18.8], [9.716, 5.045, 20.991], [4.466, 2.46, 22.096], [0.966, 7.708, 22.093], [0.877, 3.894, 18.072], [7.964, 7.709, 22.093], [2.851, -0.012, 18.864], [0.786, 7.39, 18.538], [9.575, -0.119, 18.974], [7.964, 1.209, 20.511], [0.966, 2.458, 22.094], [0.807, 0.74, 18.396], [2.716, 8.857, 22.525], [0.248, 0.632, 16.46], [0.967, 3.93, 20.705], [0.961, 1.208, 20.51], [2.716, 3.608, 22.523], [9.714, 6.413, 22.464], [7.963, 6.459, 20.509], [8.862, 9.125, 16.06], [0.388, 9.302, 15.566], [6.214, 6.416, 22.463], [9.716, 3.604, 22.517], [2.134, 2.379, 18.479], [2.718, 10.295, 20.996], [8.073, 9.394, 17.946], [6.215, 1.167, 22.466], [6.215, 5.045, 20.992], [7.743, 3.882, 17.448], [3.42, 5.18, 14.464], [8.059, 5.995, 18.173], [4.017, 1.642, 18.28], [7.965, 9.182, 20.706], [6.215, 10.296, 20.996], [9.716, 8.853, 22.517], [6.216, 3.607, 22.52], [7.767, 2.061, 18.55], [4.463, 6.457, 20.506], [1.564, 5.151, 16.62], [8.971, 6.088, 16.298], [6.958, 3.214, 12.794], [7.172, 7.606, 17.273], [4.465, 3.93, 20.706], [4.465, 7.707, 22.093], [4.898, 4.872, 16.783], [6.592, -0.039, 18.872], [7.966, 2.46, 22.094], [4.1, 0.923, 15.105], [2.101, 3.85, 15.098], [4.465, 9.18, 20.707], [3.332, 2.459, 16.162], [4.254, 6.106, 18.336], [3.198, 9.064, 17.226], [9.717, 10.295, 20.994], [0.969, 9.181, 20.707], [2.716, 5.045, 20.993], [7.965, 3.932, 20.704], [4.276, 7.392, 16.62], [0.354, 3.127, 16.145], [5.77, 2.559, 18.058], [5.83, 2.17, 15.272], [8.711, 1.94, 14.604], [9.716, 1.163, 22.466], [0.964, 6.456, 20.509], [9.332, 7.813, 18.62], [2.571, 9.794, 15.444], [5.819, 5.609, 12.802], [10.663, 6.068, 15.666], [4.985, 6.085, 15.142], [7.098, 1.506, 13.748], [9.565, 1.881, 16.117], [6.172, 5.543, 18.937], [4.501, 0.155, 16.944], [8.152, 7.552, 15.517], [10.645, 10.435, 13.963], [10.0, 6.156, 13.231], [0.947, 7.419, 16.461], [5.855, 8.711, 13.332], [0.595, 5.138, 14.212], [5.634, 10.38, 14.024], [2.706, 4.977, 18.906], [6.174, 3.582, 16.502], [8.499, 0.083, 12.355], [8.164, 1.011, 16.997], [6.392, 0.468, 11.232], [3.046, 2.152, 13.646]]}, "run_times": ["melt and quench of 2 cells with the learned potential PET-MAD, 64 runs (165 atoms): 2,112 to 6,407 s each on 4 vCPUs (AMD EPYC, Intel Xeon).", "r²SCAN relaxation, 128 runs (165 atoms): 99 to 1,020 s each on 16 vCPUs (AMD EPYC, Intel Xeon).", "HSE06 single point, 3 runs (165 atoms): 383 to 416 s each on 16 vCPUs (AMD EPYC)."]}